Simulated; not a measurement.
{"formula": "AgInSe2", "space_group": "I-42d", "property": "the electronic and static permittivities, Born charges and optical vibrations at Γ", "method": {"name": "the dielectric response, starting from the crystal as relaxed in PBE0", "program": "our DFT code", "as_run": ["Our DFT code calculated the response to a field and the vibrations at Γ by perturbation theory in PBE0, for the relaxed crystal. The force constants come from a coarser k-mesh than usual, and are corrected by the change that r²SCAN shows between the two."], "in_general": "Perturbation theory gives the electronic permittivity and, except in most magnets, the Born charges. Where it can't take the ground state's functional, another stands in. Harmonic vibrations give the ions' part. Against measurements, r²SCAN's electronic permittivity was typically 5% off (HSE06's 2%), at worst 31% high or 66% low, and the top frequency 3%. Across 120 crystals, r²SCAN's static permittivity was typically 4% off below 20, and 21% above. Our DFT code gives the electrons' response and force constants. A repeat uses VASP. Our own scripts take slopes where runs give only forces or Berry phases, impose symmetry and sum rules, find the modes, and apply Gonze and Lee's formulas."}, "notes": ["Our DFT code calculated the response to a field and the vibrations at Γ by perturbation theory in PBE0, for the relaxed crystal. The force constants come from a coarser k-mesh than usual, and are corrected by the change that r²SCAN shows between the two."], "caution": "Some of these results are doubtful; see the notes after them.", "values": {"electronic_permittivity": null, "static_permittivity": null, "refractive_index": null, "birefringence": null, "lowest_optical_vibration_at_Γ_in_cm⁻¹": null, "highest_vibration_at_Γ_without_the_longitudinal_shift_in_cm⁻¹": null, "highest_vibration_at_Γ_with_the_longitudinal_shift_in_cm⁻¹": null}, "structure": {"cell": {"a": 6.164, "c": 11.883}, "sites": [["Ag", "4a", 0, 0, 0], ["In", "4b", 0, 0, 0.5], ["Se", "8d", 0.26, 0.25, 0.125]], "relaxed_in": "PBE0", "starting_structure": "a measured one from the Crystallography Open Database"}, "notes_on_the_results": {"notes": ["This tool's values are printed only as calculated, and are too unsure to count as results. The response to a field didn't converge with the k-points of our usual mesh, nor with those of a finer one.", "Electronic permittivity ε∞, with the ions held: 6.72 in the plane of a and b and 6.73 along c, with a mean of 6.72. Well below the gap and above the vibrations, the mean gives a refractive index of 2.593, and the birefringence is 0.002, with the higher index for a field along c.", "Born charges in e, as means over directions: Ag +1.28, In +2.86, Se −2.07 (principal values −2.79, −1.87 and −1.55).", "Static permittivity, with the ions free and the cell held: 9.54 in the plane of a and b and 10.0 along c, with a mean of 9.70. Of the 2.97 that the ions add to the mean, 0.89 comes from the vibration at 197 cm⁻¹ (kinetic energy 50% In and 50% Se), 0.65 from that at 139 cm⁻¹ (69% Se and 23% Ag) and 0.42 from that at 210 cm⁻¹ (71% Se and 29% In). The lowest vibration that adds 0.1 or more is at 109 cm⁻¹ (52% Ag, 30% In and 18% Se), and adds 0.30. The polar vibrations' mean frequency, weighted by what each adds and taken over inverse squares, is 158 cm⁻¹. That leaves out those under 109 cm⁻¹, which together add only 0.07.", "Optical vibrations at Γ, without the longitudinal shift, in cm⁻¹: 31* (×2), 48*, 54, 65* (×2), 109* (×2), 128, 139*, 144, 145* (×2), 165, 193, 197* (×2), 202, 210*, 211* (×2). Those marked * are infrared-active. The lowest one's kinetic energy is 67% Ag and 26% Se, and the highest one's 70% Se and 30% In. With the field that a long polar wave brings, the highest frequency in any direction is 232 cm⁻¹, and that vibration's kinetic energy is 64% Se and 35% In."], "on_the_method": {"caveats": ["This tool's values are printed only as calculated, and are too unsure to count as results."]}}, "run_times": {"this_calculation": ["Our DFT code, PBE0 DFPT Γ-point phonons with their ground state (8 atoms, 3×3×3 k-mesh): 5.1 min on 16 vCPUs (AMD EPYC).", "Our DFT code, r²SCAN DFPT Γ-point phonons with their ground state (8 atoms, 3×3×3 k-mesh): 3.7 min on 4 vCPUs (Intel Xeon).", "Our DFT code, r²SCAN DFPT Γ-point phonons with their ground state (8 atoms, 200 k-points): 2.8 min on 16 vCPUs (AMD EPYC).", "Our DFT code, PBE0 single point (8 atoms, 32 k-points): 65 s on 16 vCPUs (Intel Xeon).", "Our DFT code, PBE0 DFPT permittivity and Born charges with their ground state (8 atoms, 32 k-points): 4.2 min on 16 vCPUs (AMD EPYC).", "Our DFT code, PBE0 DFPT permittivity and Born charges with their ground state (8 atoms, 147 k-points): 22 min on 32 vCPUs (Intel Xeon).", "Together these used 16 vCPU-hours."]}}